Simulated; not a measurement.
{"formula": "C13H9FO3", "space_group": "P-1", "property": "electric field gradients and quadrupole couplings", "method": {"name": "r²SCAN+rVV10", "program": "dft", "known_error": "In our tests on 74 crystals, 83 quadrupole couplings of various elements lay typically 10% from the measured ones, and within 25% four times in five, though small ones can be far off."}, "notes": ["The gradients are for atoms at rest. Vzz is the tensor's principal value of largest size. A coupling is the size of eQVzz/h, for the isotope's tabulated quadrupole moment Q (Stone, IAEA, INDC(NDS)-0833, 2021). A site's number counts its element's sites in the structure's order.", "Our tests had no ²H. Where water or a CH₃, NH₃ or NH₄ group turns, a measured coupling is an average, and can be far smaller.", "The remaining notes are on the crystal's structure and ground state.", "In a crystal of molecules, the gap in r²SCAN+rVV10 was typically 35 to 45% narrower than by G₀W₀ in our tests."], "caution": "Some of these results are doubtful; see the notes after them.", "values": {"sites": {"C1": {"Vzz_1e21_V_per_m2": 3.44, "asymmetry": 0.05}, "C2": {"Vzz_1e21_V_per_m2": -3.99, "asymmetry": 0.16}, "C3": {"Vzz_1e21_V_per_m2": 2.38, "asymmetry": 0.29}, "C4": {"Vzz_1e21_V_per_m2": 2.19, "asymmetry": 0.3}, "C5": {"Vzz_1e21_V_per_m2": 1.54, "asymmetry": 0.94}, "C6": {"Vzz_1e21_V_per_m2": 2.29, "asymmetry": 0.08}, "C7": {"Vzz_1e21_V_per_m2": 3.6, "asymmetry": 0.12}, "C8": {"Vzz_1e21_V_per_m2": 2.37, "asymmetry": 0.14}, "C9": {"Vzz_1e21_V_per_m2": 3.68, "asymmetry": 0.87}, "C10": {"Vzz_1e21_V_per_m2": -3.46, "asymmetry": 0.73}, "C11": {"Vzz_1e21_V_per_m2": 2.25, "asymmetry": 0.12}, "C12": {"Vzz_1e21_V_per_m2": -4.29, "asymmetry": 0.97}, "C13": {"Vzz_1e21_V_per_m2": 2.66, "asymmetry": 0.13}, "H1": {"Vzz_1e21_V_per_m2": 2.86, "asymmetry": 0.04, "isotope": "2H", "quadrupole_coupling_size_MHz": 0.198, "highest_NQR_line_MHz": 0.15}, "H2": {"Vzz_1e21_V_per_m2": 2.89, "asymmetry": 0.07, "isotope": "2H", "quadrupole_coupling_size_MHz": 0.2, "highest_NQR_line_MHz": 0.153}, "H3": {"Vzz_1e21_V_per_m2": 2.88, "asymmetry": 0.07, "isotope": "2H", "quadrupole_coupling_size_MHz": 0.199, "highest_NQR_line_MHz": 0.153}, "H4": {"Vzz_1e21_V_per_m2": 2.85, "asymmetry": 0.07, "isotope": "2H", "quadrupole_coupling_size_MHz": 0.197, "highest_NQR_line_MHz": 0.151}, "H5": {"Vzz_1e21_V_per_m2": 2.89, "asymmetry": 0.07, "isotope": "2H", "quadrupole_coupling_size_MHz": 0.2, "highest_NQR_line_MHz": 0.154}, "H6": {"Vzz_1e21_V_per_m2": 2.86, "asymmetry": 0.07, "isotope": "2H", "quadrupole_coupling_size_MHz": 0.198, "highest_NQR_line_MHz": 0.152}, "H7": {"Vzz_1e21_V_per_m2": 2.81, "asymmetry": 0.05, "isotope": "2H", "quadrupole_coupling_size_MHz": 0.194, "highest_NQR_line_MHz": 0.148}, "H8": {"Vzz_1e21_V_per_m2": 2.87, "asymmetry": 0.04, "isotope": "2H", "quadrupole_coupling_size_MHz": 0.199, "highest_NQR_line_MHz": 0.151}, "H9": {"Vzz_1e21_V_per_m2": 2.18, "asymmetry": 0.18, "isotope": "2H", "quadrupole_coupling_size_MHz": 0.15, "highest_NQR_line_MHz": 0.12}, "O1": {"Vzz_1e21_V_per_m2": 17.5, "asymmetry": 0.7, "Vzz_axis": "at 30° to its shortest bond (to C)", "isotope": "17O", "quadrupole_coupling_size_MHz": 10.8, "highest_NQR_line_MHz": 3.0}, "O2": {"Vzz_1e21_V_per_m2": -12.5, "asymmetry": 0.49, "Vzz_axis": "at 86° to its shortest bond (to C)", "isotope": "17O", "quadrupole_coupling_size_MHz": 7.74, "highest_NQR_line_MHz": 2.22}, "O3": {"Vzz_1e21_V_per_m2": 12.6, "asymmetry": 0.14, "Vzz_axis": "at 46° to the line to its nearest atom, an H", "isotope": "17O", "quadrupole_coupling_size_MHz": 7.77, "highest_NQR_line_MHz": 2.32}, "F": {"Vzz_1e21_V_per_m2": 27.3, "asymmetry": 0.15}}}, "structure": {"cell": {"a": 5.707, "b": 7.746, "c": 11.906, "alpha": 91.19, "beta": 97.84, "gamma": 104.77}, "sites": [["C", "2i", 0.014, 0.3426, 0.3224], ["C", "2i", 0.0919, 0.6543, 0.2864], ["C", "2i", 0.0973, 0.3295, 0.6548], ["C", "2i", 0.1497, 0.4906, 0.2756], ["C", "2i", 0.1815, 0.6444, 0.6216], ["C", "2i", 0.2291, 0.6969, 0.0554], ["C", "2i", 0.2346, 0.4789, 0.6104], ["C", "2i", 0.2789, 0.1134, 0.9237], ["C", "2i", 0.3196, 0.8015, 0.57], ["C", "2i", 0.3474, 0.7945, 0.1557], ["C", "2i", 0.3585, 0.6912, 0.9653], ["C", "2i", 0.3979, 0.2136, 0.0219], ["C", "2i", 0.4093, 0.1095, 0.8337], ["H", "2i", 0.0612, 0.2161, 0.3169], ["H", "2i", 0.0365, 0.6284, 0.0479], ["H", "2i", 0.0889, 0.039, 0.9171], ["H", "2i", 0.1316, 0.1996, 0.6434], ["H", "2i", 0.2998, 0.4798, 0.2319], ["H", "2i", 0.2716, 0.6186, 0.8854], ["H", "2i", 0.3239, 0.0321, 0.7553], ["H", "2i", 0.3817, 0.4661, 0.5652], ["H", "2i", 0.4075, 0.1091, 0.5104], ["O", "2i", 0.2205, 0.8078, 0.2454], ["O", "2i", 0.2626, 0.9454, 0.5692], ["O", "2i", 0.4927, 0.2224, 0.4755], ["F", "2i", 0.2723, 0.2164, 0.1104]], "relaxed_in": "r²SCAN+rVV10", "starting_structure": "a measured one from the Crystallography Open Database"}, "ground_state": {"method": "r²SCAN+rVV10", "program": "dft", "energy_above_hull_meV_per_atom": 236, "magnetic_order": "none"}, "notes_on_the_results": {"notes": ["By Löwdin's projections, O1's p orbital along the axis of Vzz holds 1.25 electrons, and the two across it 1.73 each on average; O2's p orbital along the axis of Vzz holds 1.80 electrons, and the two across it 1.50 each on average; O3's p orbital along the axis of Vzz holds 1.37 electrons, and the two across it 1.73 each on average. These counts move charge from anions to cations, so they compare only between sites with like neighbours, and to about 0.03 electron. In our tests such counts followed large changes of a gradient, but not always those of about 10%.", "Where the asymmetry is near 1, Vzz's sign and axis say little."]}, "run_times": {"this_property": ["r²SCAN+rVV10 single point with electric field gradients (52 atoms, 100 k-points): 21 s on 16 vCPUs (AMD EPYC).", "r²SCAN+rVV10 single point (52 atoms, 100 k-points): 27 s on 16 vCPUs (AMD EPYC).", "Together these used 13 vCPU-minutes."]}}